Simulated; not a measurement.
{"formula": "LuCo3", "space_group": "R-3m", "property": "relaxed structure and ground state", "method": {"name": "AM05", "program": "VASP 6.6.1", "in_general": "The crystal is relaxed with density functional theory in VASP, a plane-wave PAW code, using AM05, a GGA functional, with spin. DFT starts from a learned potential's guess (PET-MAD or PET-OMat) where that lies near the starting structure, and from the starting structure too where the guess goes far. A few collinear magnetic orders are tried wherever a moment survives, and the relaxation keeps the starting symmetry unless such an order lowers it. All this is at 0 K, for perfectly ordered crystals, without zero-point energy, spin–orbit coupling, a Hubbard U or long-range dispersion forces. VASP gives the energies, forces and stresses, and our own optimiser moves the atoms and the cell, with the stress corrected for the finite cutoff."}, "values": {"volume_Å3_per_atom": 13.4, "density_g_per_cm3": 10.9, "formation_energy_eV_per_atom": -0.199, "band_gap_eV": 0.0, "magnetic_order": "ferromagnetic", "net_spin_moment_μB_per_formula_unit": 3.55, "largest_atomic_spin_moment_μB": 1.46}, "structure": {"cell": {"a": 4.844, "c": 23.737}, "sites": [["Lu", "3a", 0, 0, 0], ["Lu", "6c", 0, 0, 0.1401], ["Co", "3b", 0, 0, 0.5], ["Co", "6c", 0, 0, 0.3349], ["Co", "18h", 0.1649, 0.8351, 0.2513]], "relaxed_in": "AM05", "starting_structure": "a calculated one from the Materials Project", "before_relaxation": {"space_group": "R-3m", "cell": {"a": 4.92, "c": 24.166}, "sites": [["Lu", "3a", 0, 0, 0], ["Lu", "6c", 0, 0, 0.1397], ["Co", "3b", 0, 0, 0.5], ["Co", "6c", 0, 0, 0.3346], ["Co", "18h", 0.1652, 0.8348, 0.2514]]}}, "notes_on_the_results": {"notes": ["Relaxed LuCo₃: space group R-3m, 12 atoms in the primitive cell, 13.40 Å³ per atom, 10.90 g/cm³", "Neighbours: Lu1 has 18 Co (6 at 2.80 and 12 at 3.11 Å) and 2 Lu at 3.33 Å. Lu2 has 12 Co (6 at 2.79, 3 at 2.87 and 3 at 2.98 Å) and 4 Lu (3 at 3.07 and 1 at 3.33 Å). Co1 has 6 Co at 2.46 Å and 6 Lu at 2.87 Å [icosahedron]. Co2 has 9 Co (3 at 2.38, 3 at 2.42 and 3 at 2.80 Å) and 3 Lu at 2.80 Å. Co3 has 7 Co at 2.38 to 2.46 Å and 5 Lu (2 at 2.79, 1 at 2.98 and 2 at 3.11 Å) [icosahedron].", "Formation energy: −0.199 eV per atom, from hcp Lu (space group P6_3/mmc) and ferromagnetic hcp Co (space group P6_3/mmc).", "Magnetism: ferromagnetic, with a net moment of 3.55 μB per formula unit (μ₀M = 0.773 T). The moments within atomic spheres, whose radii are about 0.4 of each atom's shortest bond and so grow with it, are Lu1 −0.11, Lu2 −0.14, Co1 1.23, Co2 1.46, Co3 1.30 μB.", "This is the lowest state found from 14 collinear starts. On the structure relaxed from parallel spins, rougher runs with fewer k-points give the states these energies in meV per Co, by the share of pairs that are opposed: parallel, 0; none of Co2–Co3 at 2.37 Å, none of Co3–Co3 at 2.40 Å, all of Co2–Co3 at 2.42 Å and none of Co3–Co3 at 4.26 Å (0.8 to 1.2 μB on Co), +34; none of Co2–Co3 at 2.37 Å, 2/3 of Co3–Co3 at 2.40 Å, 2/3 of Co2–Co3 at 2.42 Å and none of Co3–Co3 at 4.26 Å (0.5 to 1.1 μB on Co), +44; all of Co2–Co3 at 2.37 Å, none of Co3–Co3 at 2.40 Å, all of Co2–Co3 at 2.42 Å and none of Co3–Co3 at 4.26 Å (0.5 to 0.9 μB on Co), +56. With each relaxed and with the full k-points, the best other state lies 30 meV per Co higher. The list leaves out further states, from +50 up.", "Band gap (AM05): none, so it is a metal. The density of states at the Fermi level, averaged over about 0.1 eV, is 1.25 per eV per atom. Its spin polarisation is 67%, in favour of the minority spin."]}, "run_times": {"this_calculation": ["VASP, AM05 single point, 12 runs (12 atoms): from 1.8 min (32 k-points, spin-polarised, light settings) to 43 min (196 k-points, spin-polarised, light settings) on 16 vCPUs, summing to 2.5 h.", "VASP, AM05 single point, 8 runs (24 atoms, spin-polarised): from 8.6 min to 2.2 h (both of those: 98 k-points, light settings) on 32 vCPUs, summing to 6.0 h.", "The learned potential PET-OMat, finite-difference Hessian to precondition DFT's relaxation, 5 runs: from 8 s (24 atoms) to 13 s (12 atoms) on 4 vCPUs, summing to 49 s.", "VASP, AM05 relaxation, 2 runs (12 atoms, spin-polarised): 9.7 min (108 k-points, 4 steps) and 15 min (256 k-points, 3 steps) on 16 vCPUs.", "VASP, AM05 relaxation, 3 runs (24 atoms, spin-polarised): from 57 min (100 k-points, 5 steps) to 86 min (54 k-points, 9 steps) on 32 vCPUs, summing to 3.7 h.", "VASP, AM05 single point with band energies (12 atoms, 256 k-points, bands at 98 k-points, spin-polarised): 13 min on 16 vCPUs (AMD EPYC).", "Together these used 361 vCPU-hours."]}}